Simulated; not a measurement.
{"property": "capture of carriers at a defect's level", "host": "hexagonal La₂O₃", "formula": "La2O3", "space_group": "P-3m1", "defect": "Sn on a site of La", "symbol": "Sn_La", "level": "(0/-1)", "series": ["Capture at the levels of Sn_La in hexagonal La₂O₃", "Capture at the (0/-1) level of Sn_La in hexagonal La₂O₃, alone and with a neighbouring defect", "Capture at the (0/-1) level of defects on a site of La in hexagonal La₂O₃", "Capture at the (0/-1) level of Sn on a cation's site, in several hosts"], "method": "Every value is calculated by DFT, and not measured, in our plane-wave PAW DFT code. Each is under its method's name: the screened hybrid HSE06; DD-r²SCAN, which is r²SCAN with a share of 1/ε∞ = 0.225 of unscreened exact exchange; the middle-range hybrid HISS; or plain r²SCAN, whose gap is too narrow. The cell has 120 sites, on r²SCAN's lattice, with one mean-value k-point and smooth cutoffs centred on 510 eV (HSE06 and HISS) and 540 eV (DD-r²SCAN and r²SCAN). Each charge's start came from a search of many sites, shapes and spins in r²SCAN and HSE06. HSE06 relaxed those starts. To find two states that a downhill path joins, one charge's structure is then given the other charge and relaxed. Each method relaxed both states at those spins, and followed each along the line through the minima, with closed shells kept unpolarised. Lower electronic states were searched for at both minima's structures, and not at the other points. The points take a looser SCF tolerance than the default, which moved a test's energy by under 0.2 meV. Where the carrier leaves its orbital on the defect, the difference of the two curves is extended as a straight line. Levels have Kumagai and Oba's correction (Phys. Rev. B 89, 195205), and count from that method's own band edges. The ions beyond the cell are added, as a second vibration that a point charge displaces, to the relaxation energies, Huang–Rhys factors, light, barriers and cross-sections. Cross-sections follow Alkauskas, Yan and Van de Walle (Phys. Rev. B 90, 075202), on each method's anharmonic curves. All take HSE06's electron–phonon coupling with the bands within 26 meV of the edge, uncorrected for the cell's charge, and a point charge's Sommerfeld factor at HSE06's harmonic mean mass. That analysis is by our own code. There is no spin–orbit coupling, dispersion term, vibrational entropy or narrowing of the gap by vibrations.", "lab_check": {"result": "This kind missed most of the marks that were set before it was compared with measurements. Only its levels passed. The figures are HSE06's, mostly for Si, Ge and GaN, and no gate oxide or silicon nitride was checked.", "levels": "Passed in HSE06 and DD-r²SCAN, and missed in the other two. 55 of 57 were found, and missed by 0.13 eV on average (10% of the gap), and by up to 0.67. DD-r²SCAN's missed by 0.13, HISS's by 0.18 and r²SCAN's by 0.28. Differences within a host missed by 0.14 eV, which is 90% of their mean size, though those over 0.2 eV had the right sign in 93% of pairs. The only three in oxides (Ga₂O₃ and ZnO) were all about 0.4 eV too shallow (34 to 71% of their depth). HSE06's gaps of GaN and AlN are 8% too narrow, and the other hybrids' 5 to 16% too wide. Oxides' gaps may be further off.", "relaxation_energies": "Missed. 20 were too large by 0.17 eV on average (53% of the measured mean), as an offset and not a factor, and the other hybrids' were larger still. In GaN about 0.07 eV of that comes from how the measured ones are defined. Changes within a host were good to 28%, and those over 0.1 eV had the right sign in 96% of pairs. Ten phonon energies were 37% too low, largely as they leave out the ions beyond the cell.", "light": "Missed. All 16 energies were too low, by 0.45 eV on average (17%; DD-r²SCAN's missed by 12% and HISS's by 11%) and by up to 1.3 in ZnO, though changes over 0.2 eV within a host all had the right sign. Ten widths in GaN were within 11% on average, but their order was unreliable.", "cross_sections": "Missed badly. 30 of 44 got a value. The 16 that release under three times their relaxation energy were off by a median factor of 10, and by up to 10⁵. The other 14 were off by a median factor of about 6,000, and by up to 10¹⁰ or more, nearly all too low, as were all 7 at attractive centres.", "barriers": "Missed. The cross-sections' own had a value for only 11, which missed by 0.02 eV on average, or as much as their size. Of the 16 classical barriers on the curves, 8 were under 0.1 eV, and the rest were 0.12 to 2.3 eV. So a high barrier or a small cross-section here doesn't show that the real capture is slow."}, "known_error": "A random sample, of 69 levels of 25 defects, was repeated in HSE06 in a cell about twice as large, at one k-point. In gaps over 2 eV the levels moved by 0.3% of the gap on average, the relaxation energies by 1.5% of their mean and the barriers by 5% of theirs. In narrower gaps those were 1.3%, 7% and 27%, the last mostly in a few cases. Cross-sections typically moved under twofold, but at worst by over 10⁵ (in Ge). By the later, fuller set of those repeats, about one in nine distances between the minima, and one in seven Huang–Rhys factors, moved by 10% or more. Searching 26 crossings in all coordinates changed their barriers by about 20% of their mean, and lowered 5 by over 0.1 eV. In a small cell, VASP's HSE06 repeated 172 sums of the two relaxation energies to 0.3% of their mean in the wider gaps, and to 0.5% in the narrower. In one more it ended in another electronic state, and was 55% higher. A barrier that rests on an extended curve is rough. Searching 47 defects again, with three times the random moves, found a state that was over 0.1 eV lower at 5 of their 154 stable charges (3%), all in oxides.", "definitions": "Q is the mass-weighted distance along the straight line from the higher charge's minimum (x = 0) to the lower's (x = 1). A charge's relaxation energy is its energy at the other's structure above its own minimum. Its phonon energy is from the cell's curvature along Q about that minimum, and its Huang–Rhys factor counts the phonons in its relaxation. A barrier on the curves is the least classical energy at which the two states meet, with the carrier at its band's edge. Tunnelling or a crossing off the line can make a real activation energy far lower, and a repulsive centre's field adds to it. Marcus's is (released − λ)²/4λ, for the mean relaxation energy λ, where the two are within twofold. A capture is inverted if it releases more than the final charge's relaxation energy. Light's energies are vertical ones, between the level and that band's edge. They're given where they lie in the gap and both charges keep the carrier on the defect, and don't show that it glows. A width is at half height, for a Gaussian. It takes one vibration along the line for all those in the cell, and so is narrower than they would give wherever soft and stiff ones both take part. A cross-section is for direct capture by many phonons alone, into one final structure, and is the coefficient over √(3kT/m), with the density-of-states mass. It leaves out capture through excited or hydrogen-like states, other vibrations, Auger capture and light, so a real one can be far larger. The carrier is taken to be in its band, though many oxides trap holes by themselves. A host's atom between the sites, with an empty site beside it, has sometimes just swung aside by about 1 Å, with its bonds whole. A small v is a vacancy.", "notes_with_values_in_HSE06_unless_they_name_another_method": ["In this host HSE06 traps a hole with no defect, about 0.29 eV from its band's edge. So a defect binds one only by as much as its level is deeper than that.", "Some of these results are doubtful; see the notes after them."], "band_gap_eV": {"HSE06": 5.24, "DD-r²SCAN": 6.03, "HISS": 5.89, "r²SCAN": 4.23}, "level_above_valence_band_eV": {"HSE06": 2.64, "DD-r²SCAN": 3.24, "HISS": 3.3, "r²SCAN": 2.01}, "distance_between_the_minima_u½Å": {"HSE06": 2.92, "DD-r²SCAN": 2.84, "HISS": 2.92, "r²SCAN": 2.66}, "longest_move_of_an_atom_Å": {"HSE06": 0.19, "DD-r²SCAN": 0.18, "HISS": 0.19, "r²SCAN": 0.17}, "part_of_each_relaxation_energy_from_ions_beyond_the_cell_eV": 0.31, "states": [{"charge": 0, "net_spin_μB": 1, "structure_in_HSE06": "One Sn lies 0.33 Å from a 7-fold site of La, with 4 O at 2.09 to 2.10 Å.", "relaxation_energy_eV": {"HSE06": 1.25, "DD-r²SCAN": 1.31, "HISS": 1.4, "r²SCAN": 1.1}, "phonon_energy_meV": {"HSE06": 34, "DD-r²SCAN": 35, "HISS": 36, "r²SCAN": 34}, "Huang_Rhys_factor": {"HSE06": 33.0, "DD-r²SCAN": 33.0, "HISS": 35.0, "r²SCAN": 28.0}}, {"charge": -1, "net_spin_μB": 0, "structure_in_HSE06": "One Sn lies on a 7-fold site of La, with 4 O at 2.17 to 2.30 Å.", "relaxation_energy_eV": {"HSE06": 1.29, "DD-r²SCAN": 1.32, "HISS": 1.4, "r²SCAN": 1.16}, "phonon_energy_meV": {"HSE06": 29, "DD-r²SCAN": 31, "HISS": 31, "r²SCAN": 30}, "Huang_Rhys_factor": {"HSE06": 38.0, "DD-r²SCAN": 38.0, "HISS": 40.0, "r²SCAN": 33.0}}], "electron_capture": {"reaction": "Sn_La(0) + e⁻ → Sn_La(-1)", "centre": "neutral", "energy_released_eV": {"HSE06": 2.6, "DD-r²SCAN": 2.79, "HISS": 2.59, "r²SCAN": 2.21}, "Marcus's_barrier_eV": {"HSE06": 0.35, "DD-r²SCAN": 0.41, "HISS": 0.25, "r²SCAN": 0.26}, "emitted_light_eV": {"HSE06": 1.31, "DD-r²SCAN": 1.47, "HISS": 1.19, "r²SCAN": 1.05}, "its_width_at_0_K_eV": {"HSE06": 0.53, "DD-r²SCAN": 0.54, "HISS": 0.55, "r²SCAN": 0.51}, "absorbed_light_that_frees_the_carrier_eV": {"HSE06": 3.85, "DD-r²SCAN": 4.1, "HISS": 3.99, "r²SCAN": 3.31}, "doubts_on_the_cross_section": "The coupling along the line is very weak, as it is where symmetry forbids it, so other vibrations, or a band just past the edge, may carry the capture.", "direct_multiphonon_cross_section_at_300_K_cm²": {"HSE06": 1.1e-22, "DD-r²SCAN": 1.2e-23, "HISS": 8.2e-22, "r²SCAN": 1.5e-21}, "its_range_among_the_hybrids_in_decades": 1.8, "in_HSE06": {"coupling_eV_per_u½Å": 0.0003, "coupling_taken_at": "Sn_La(-1)", "Sommerfeld_factor_at_300_K": 1.0, "coefficient_at_300_K_cm³_per_s": 1.3e-15, "cross_section_cm²": {"150 K": 1.7e-23, "450 K": 6.3e-22}, "its_activation_energy_near_300_K_eV": 0.1}}, "hole_capture": {"reaction": "Sn_La(-1) + h⁺ → Sn_La(0)", "centre": "attractive", "energy_released_eV": {"HSE06": 2.64, "DD-r²SCAN": 3.24, "HISS": 3.3, "r²SCAN": 2.01}, "barrier_rests_on_an_extended_curve_in": "r²SCAN", "Marcus's_barrier_eV": {"HSE06": 0.37, "DD-r²SCAN": 0.71, "HISS": 0.64, "r²SCAN": 0.17}, "emitted_light_eV": {"HSE06": 1.39, "DD-r²SCAN": 1.93, "HISS": 1.9, "r²SCAN": 0.91}, "its_width_at_0_K_eV": {"HSE06": 0.49, "DD-r²SCAN": 0.51, "HISS": 0.53, "r²SCAN": 0.46}, "absorbed_light_that_frees_the_carrier_eV": {"HSE06": 3.93, "DD-r²SCAN": 4.56, "HISS": 4.7, "r²SCAN": 3.17}, "doubts_on_the_cross_section": "An attractive centre often captures much faster through its hydrogen-like states.", "direct_multiphonon_cross_section_at_300_K_cm²": {"HSE06": 1.9e-18, "DD-r²SCAN": 1.5e-22, "HISS": 1.1e-21, "r²SCAN": 7.9e-16}, "its_range_among_the_hybrids_in_decades": 4.1, "in_HSE06": {"coupling_eV_per_u½Å": 0.037, "coupling_taken_at": "Sn_La(0)", "Sommerfeld_factor_at_300_K": 8.5, "coefficient_at_300_K_cm³_per_s": 1.5e-11, "cross_section_cm²": {"150 K": 2.1e-19, "450 K": 1.5e-17}, "its_activation_energy_near_300_K_eV": 0.12}}, "agreement_between_methods": {"the_level_lies": {"in the gap's upper half": "HSE06, DD-r²SCAN and HISS", "in the gap's lower half": "r²SCAN"}, "the_lower_barrier_on_the_curves_is": {"the electron's": "HSE06, DD-r²SCAN and HISS", "neither, within 0.05 eV or both too high": "r²SCAN"}, "the_electron's_capture_is": {"inverted": "HSE06, DD-r²SCAN, HISS and r²SCAN"}, "the_hole's_capture_is": {"inverted": "HSE06, DD-r²SCAN, HISS and r²SCAN"}, "range_of_λ_among_the_hybrids_as_percent_of_its_mean": 10}, "atoms_in_HSE06": {"orbital_that_takes_the_carrier": "By Löwdin's projections at x = 0.5 and one k-point, which can make like atoms differ, it has 43% on Sn1 (mostly s), 9% on O2 (mostly p), 9% on O3 (mostly p) and 9% on O1 (mostly p), and 2% on the half of the atoms that is furthest from the defect.", "bonds_and_near_distances_that_change_most_Å_from_0_to_-1": ["O3–Sn1 2.088 → 2.299", "O1–Sn1 2.088 → 2.298", "O2–Sn1 2.088 → 2.296", "La3–O2 2.561 → 2.436", "La2–O3 2.559 → 2.441", "La1–O1 2.559 → 2.441"], "columns": "atom | place at x = 0, in Å from the defect's middle | move to x = 1, in Å | moments at x = 0 and 1, in μB | Bader charges likewise", "nearest_atoms": ["Sn1 | 0.00 0.00 0.00 | 0.00 0.00 -0.15 | 0.40 0.00 | 1.87 1.39", "O1 | 1.79 -1.03 0.28 | 0.15 -0.09 0.05 | 0.11 0.00 | -1.37 -1.40", "O2 | 0.00 2.07 0.28 | 0.00 0.17 0.06 | 0.11 0.00 | -1.37 -1.40", "O3 | -1.79 -1.03 0.28 | -0.15 -0.09 0.05 | 0.11 0.00 | -1.37 -1.40", "O4 | 0.00 0.00 2.10 | 0.00 -0.01 -0.09 | 0.00 0.00 | -1.40 -1.40", "O5 | 0.00 -2.60 -1.89 | 0.00 -0.06 0.03 | 0.03 0.00 | -1.45 -1.45", "O6 | -2.27 1.30 -1.90 | -0.04 0.03 0.03 | 0.03 0.00 | -1.45 -1.45", "O7 | 2.27 1.30 -1.90 | 0.04 0.03 0.03 | 0.03 0.00 | -1.45 -1.45", "La1 | 1.98 -1.13 2.83 | -0.01 0.00 -0.06 | 0.01 0.00 | 2.14 2.13", "La2 | -1.98 -1.13 2.83 | 0.01 0.00 -0.06 | 0.01 0.00 | 2.14 2.13", "La3 | 0.00 2.27 2.83 | 0.00 -0.02 -0.06 | 0.01 0.00 | 2.15 2.13"]}, "curves_in_HSE06": {"columns": "x | Q in u½Å | the cell's energy in eV above its own minimum, of Sn_La(0) | of Sn_La(-1). Brackets mark a point that the curve leaves out, as one charge's electrons are changing their state there or before it, and a dash one that wasn't obtained.", "points": ["-1.35 | -3.95 | 2.594 | (5.359)", "-1.01 | -2.96 | 1.413 | (4.072)", "-0.69 | -2.01 | 0.619 | 2.890", "-0.36 | -1.05 | 0.161 | 1.864", "0.00 | 0.00 | 0.000 | 0.983", "0.25 | 0.73 | 0.069 | 0.540", "0.50 | 1.46 | 0.263 | 0.234", "0.75 | 2.19 | 0.561 | 0.057", "1.00 | 2.92 | 0.944 | 0.000", "1.39 | 4.06 | 1.665 | 0.127", "1.85 | 5.42 | 2.635 | 0.576", "2.36 | 6.90 | (3.749) | 1.373", "2.93 | 8.55 | – | 2.569"]}, "host_crystal": {"primitive_cell_Å": ["3.9352 0.0000 0.0000", "-1.9676 3.4080 0.0000", "0.0000 0.0000 6.1270"], "supercell_matrix": [[2, 4, 0], [2, -2, 0], [-1, -2, -2]], "nearest_image_Å": 13.6, "means_over_directions_in_r²SCAN": {"optical_permittivity": 4.45, "static_permittivity": 26.2, "mean_longitudinal_optical_phonon_meV": 64}, "masses_of_one_band_and_valley_in_HSE06": {"electron": {"density_of_states": 1.0, "harmonic_mean": 1.0}, "hole": {"density_of_states": 2.3, "harmonic_mean": 1.9}}}, "notes_on_the_results": {"notes_with_values_in_HSE06_unless_they_name_another_method": ["Sn_La(0) is never the lowest charge (a negative U), by at least 0.30 eV: +1 and -1 are equal at 2.94 eV from the valence band's edge."]}, "run_times": ["HSE06 relaxation and search for lower electronic states in our DFT code, 3 runs (120 atoms): 22 to 23 s each on one H100.", "HSE06 in our DFT code: both charges' relaxations, the points of both curves, and the searches for lower electronic states (120 atoms): 205 s on one H100.", "HSE06 relaxation of the perfect supercell, and band edges in the primitive cell, in our DFT code (120 atoms): 19 s on one H200.", "HSE06 electron–phonon couplings with the band edges in our DFT code (120 atoms): 204 s on one H100.", "DD-r²SCAN in our DFT code: both charges' relaxations, the points of both curves, and the searches for lower electronic states (120 atoms): 194 s on one H100.", "DD-r²SCAN relaxation of the perfect supercell, and band edges in the primitive cell, in our DFT code (120 atoms): 19 s on one H200.", "HISS in our DFT code: both charges' relaxations, the points of both curves, and the searches for lower electronic states (120 atoms): 358 s on one H100.", "HISS relaxation of the perfect supercell, and band edges in the primitive cell, in our DFT code (120 atoms): 31 s on one H200.", "r²SCAN in our DFT code: both charges' relaxations, the points of both curves, and the searches for lower electronic states (120 atoms): 999 s on 32 vCPUs (AMD EPYC 9755).", "r²SCAN relaxation of the perfect supercell, and band edges in the primitive cell, in our DFT code (120 atoms): 18 s on 32 vCPUs (AMD EPYC)."]}